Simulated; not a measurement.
{"formula": "Cs6AmS4", "space_group": "P6_3mc", "property": "relaxed structure and formation energy", "method": {"name": "r²SCAN+rVV10", "program": "dft", "known_error": "On compounds of Pa to Cm in our tests, with or without rVV10, it missed over 50 measured formation enthalpies by 0.07 to 0.08 eV per atom and 147 volumes by 2.2% on average."}, "notes": ["DFT took every step of the relaxation. No distortion of lower symmetry was looked for, except any that an order of spins or orbitals brings, so the crystal may be unstable against one.", "The values with spin–orbit coupling rest on a further run, with no atom moved and the spins started along c. All the others leave it out. With Pa to Cm we haven't tested the coupling's effect on the formation energy against measurement, and it can differ much between functionals and between programs.", "The hull is built from a list of measured and predicted phases of these elements, in the same method. Most of those were relaxed by a learned potential and then loosely by DFT, which in a few left the potential's cell as it was.", "In our tests the cohesive energies of Th to Cm missed by up to 1 eV per atom.", "The density takes Am's mass number as 243.", "A label such as Cs1 counts that element's sites, in the structure's order.", "Our list of phases has no other structure of this formula, so none was compared.", "Nearly all the compounds of Am from which the hull is built are copies of like elements' compounds, so a missing competing phase is likelier than usual.", "A partly filled 5f shell has several states in r²SCAN, and a calculation can end in one that is up to 0.1 eV per atom above the lowest, with another gap and another ranking of the magnetic orders. In our tests against measurement, r²SCAN bound trivalent americium too weakly, by about 0.8 eV for each Am atom, and tetravalent by 0.4. So it can make americium divalent where it really isn't.", "The moments on americium are the spins alone, without the orbital moment. In trivalent americium, the usual kind, the orbital moment cancels the spin, so americium may really have no moment.", "Americium has no stable isotope, so this crystal is radioactive.", "With spin–orbit coupling a gap in r²SCAN+rVV10 is usually too narrow, so it needn't be nearer the real one than the gap without.", "r²SCAN+rVV10 can choose the wrong magnetic order, or give one to a crystal that really has none."], "caution": "Some of these results are doubtful; see the notes after them.", "values": {"formation_energy_eV_per_atom": -1.44, "energy_above_hull_meV_per_atom": 22, "cohesive_energy_eV_per_atom": 3.22, "band_gap_eV": 0.14, "gap_is_direct": true, "least_direct_gap_eV": 0.14, "density_g_per_cm3": 4.44, "volume_Å3_per_atom": 39.76, "magnetic_order": "antiferromagnetic", "kind_of_order_is_decided_in_this_method": false, "net_moment_μB_per_formula_unit": 0.0, "formation_energy_with_spin_orbit_eV_per_atom": -1.432, "band_gap_with_spin_orbit_eV": 0.0, "dimensions_of_bonding": 3, "is_polar": true, "nearest_neighbours_Å": {"Am–S": 2.76, "Cs–S": 3.43}, "neighbours": {"Cs1": "4 S (2 at 3.43, 1 at 3.47 and 1 at 3.61 Å) [CsS₄, with angles of 78, 105, 107 and 138°]", "Cs2": "6 S at 3.50 to 4.18 Å, 2 Am at 3.87 and 4.14 Å and 4 Cs (2 at 4.01 and 2 at 4.11 Å) [CsS₆ octahedron, uneven bonds, angles 68 to 100°]", "Am": "4 S (1 at 2.76 and 3 at 2.79 Å) [AmS₄ tetrahedron]", "S1": "1 Am at 2.76 Å and 9 Cs (3 at 3.50, 3 at 3.61 and 3 at 4.18 Å)", "S2": "1 Am at 2.79 Å and 7 Cs at 3.43 to 3.78 Å"}, "lowest_mixture_of_other_formulas": [{"formula": "Cs2S", "space_group": "Pnma", "share_of_atoms": 0.818, "formation_energy_eV_per_atom": -1.279, "structure_is_from": "the Materials Project"}, {"formula": "AmS", "space_group": "Fm-3m", "share_of_atoms": 0.182, "formation_energy_eV_per_atom": -2.284, "structure_is_by_analogy": true}], "energy_above_that_mixture_meV_per_atom": 22}, "structure": {"cell": {"a": 11.035, "c": 8.295}, "sites": [["Cs", "6c", 0.1449, 0.8551, 0], ["Cs", "6c", 0.4702, 0.5298, 0.3084], ["Am", "2b", "1/3", "2/3", 0.6957], ["S", "2b", "1/3", "2/3", 0.0284], ["S", "6c", 0.1938, 0.8062, 0.5967]], "relaxed_in": "r²SCAN+rVV10", "before_relaxation": {"source": "a guess, made by putting other elements into another crystal's structure, with its cell estimated from like compounds, by learned potentials and a fit to DFT's volumes", "space_group": "P6_3mc", "cell": {"a": 11.34, "c": 8.48}, "sites": [["Cs", "6c", 0.1327, 0.8673, 0], ["Cs", "6c", 0.4652, 0.5348, 0.3134], ["Am", "2b", "1/3", "2/3", 0.7202], ["S", "2b", "1/3", "2/3", 0.0372], ["S", "6c", 0.2054, 0.7946, 0.6111]]}}, "notes_on_the_results": {"notes": ["The formation energy is relative to bcc Cs, double hcp Am (antiferromagnetic in r²SCAN+rVV10, unlike the real metal) and orthorhombic S₈.", "The magnetic order is undecided, since the lowest states are too close to rank with confidence. The spins lie 7.6 Å or more apart and hardly couple, so they would be paramagnetic at all but the lowest temperatures.", "The band gap is direct, at Γ. The valence bands are as high at A, to within 0.01 eV. r²SCAN puts the filled 5f levels of americium too high and the empty ones too low, so the real gap may be much wider than r²SCAN's.", "With spin–orbit coupling any gap is at most 0.02 eV."]}, "run_times": {"relaxation_and_ground_state": ["r²SCAN+rVV10 single point (22 atoms, 12 k-points, spin-polarised): 5.9 min on 4 vCPUs (Intel Xeon).", "r²SCAN+rVV10 single point, 6 runs (spin-polarised, light settings): from 58 s (22 atoms, 72 k-points) to 5.9 min (44 atoms, 40 k-points) on 16 vCPUs (Intel Xeon), summing to 20 min.", "r²SCAN+rVV10 relaxation, 3 runs (22 atoms, spin-polarised): from 3.2 min (150 k-points, 2 steps) to 27 min (80 k-points, 11 steps) on 16 vCPUs (Intel Xeon), summing to 34 min.", "r²SCAN+rVV10 single point with band energies, 3 runs (22 atoms, spin-polarised): from 62 s (3×3×3 k-mesh, bands at 11 k-points) to 5.6 min (80 k-points, bands at 58 k-points) on 16 vCPUs (Intel Xeon), summing to 9.6 min.", "r²SCAN+rVV10+SOC single point with band energies (22 atoms, 3×3×3 k-mesh, bands at 11 k-points): 11 min on 16 vCPUs (Intel Xeon).", "Together these used 20 vCPU-hours."]}}